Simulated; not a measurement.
{"formula": "Zr2CoNi", "space_group": "P2_1/m", "property": "electric field gradients and quadrupole couplings", "method": {"name": "r²SCAN", "program": "our DFT code", "known_error": "In our tests on 74 crystals, none a known magnet or with a U, 83 quadrupole couplings lay typically 10% from the measured ones, but small ones can be far off, and in four salts with nearly degenerate d orbitals Fe's Mössbauer splittings were mostly 1.6 to 3 times too large."}, "notes": ["The gradients are for atoms at rest. Vzz is the tensor's principal value of largest size. A coupling is the size of eQVzz/h, for the isotope's tabulated quadrupole moment Q (Stone, IAEA, INDC(NDS)-0833, 2021). A site's number counts its element's sites in the structure's order.", "The gradient at Ni is less sure than the known error says. In our repeats of gradients over 0.3 × 10²¹ V/m² that passed our other checks, our DFT code's and VASP's sizes differed by over a quarter at 17 of 48 sites of Ni and 12 of 44 of Ir, against 4% of all others.", "The gradients are those of the magnetic state, whose order, uneven filling of the orbitals or slight distortion can give a site a gradient or an asymmetry that the structure's symmetry forbids. Where it makes a site's atoms differ, the largest is given. An NQR line leaves out the hyperfine field of that order, which would split it.", "The remaining notes are on the crystal's structure and ground state.", "r²SCAN puts the magnetic metals Cr, Fe and Co too low in energy beside many of their compounds, so one that has been made can seem unstable, most of all where that element is among its competing phases.", "r²SCAN can give a metal moments that are too large, or that the real one lacks, and can choose the wrong order."], "caution": "Some of these results are doubtful; see the notes after them.", "values": {"sites": {"Zr1": {"Vzz_1e21_V_per_m2": 3.25, "asymmetry": 0.81, "isotope": "91Zr", "quadrupole_coupling_size_MHz": 13.8, "highest_NQR_line_MHz": 3.78}, "Zr2": {"Vzz_1e21_V_per_m2": 3.21, "asymmetry": 0.44, "isotope": "91Zr", "quadrupole_coupling_size_MHz": 13.7, "highest_NQR_line_MHz": 3.96}, "Co": {"Vzz_1e21_V_per_m2": 5.92, "asymmetry": 0.75, "Vzz_axis": "along c", "isotope": "59Co", "quadrupole_coupling_size_MHz": 60.1, "highest_NQR_line_MHz": 12.1}, "Ni": {"Vzz_1e21_V_per_m2": 3.75, "asymmetry": 0.35, "isotope": "61Ni", "quadrupole_coupling_size_MHz": 14.7, "highest_NQR_line_MHz": 7.49}}}, "structure": {"cell": {"a": 5.234, "b": 4.103, "c": 6.396, "beta": 107.71}, "sites": [["Zr", "2e", 0.2208, 0.25, 0.433], ["Zr", "2e", 0.2225, 0.25, 0.9291], ["Co", "2e", 0.6732, 0.25, 0.2903], ["Ni", "2e", 0.6672, 0.25, 0.7941]], "relaxed_in": "r²SCAN", "starting_structure": "a calculated one from the Alexandria database"}, "ground_state": {"method": "r²SCAN", "program": "our DFT code", "energy_above_hull_meV_per_atom": 57, "magnetic_order": "antiferromagnetic"}, "notes_on_the_results": {"notes": ["By Löwdin's projections, Co's d orbitals hold 7.90 electrons, and dxy + dx²−y² − (dxz + dyz)/2 − dz² is +0.03, with z along the axis of Vzz. These counts move charge from anions to cations, so they compare only between sites with like neighbours, and to about 0.03 electron. A positive imbalance makes Vzz more positive, but uneven p orbitals, which aren't counted, often outweigh it.", "At Zr1, Zr2 and Ni, a coarser mesh of k-points may change the gradient by up to a quarter, or by 0.04 × 10²¹ V/m² where it is small.", "Where the asymmetry is near 1, Vzz's sign and axis say little.", "The remaining notes are on the crystal's structure and ground state.", "Another structure of this formula, one from the Materials Project in space group Amm2, lies 9 meV per atom below the crystal."]}, "run_times": {"this_property": ["Our DFT code, r²SCAN single point with electric field gradients, 2 runs (8 atoms, spin-polarised): 4.9 min (1,386 k-points) and 9.8 min (3,024 k-points) on 16 vCPUs (AMD EPYC).", "Our DFT code, r²SCAN single point (8 atoms, 648 k-points, spin-polarised): 3.1 min on 16 vCPUs (AMD EPYC).", "Together these used 4.8 vCPU-hours."]}}